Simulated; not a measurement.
{"material": "amorphous SiO₂/largely crystalline HfO₂ with an oxide layer of Ac", "family": "dipole layers between amorphous silica and largely crystalline hafnia", "design": {"dopant": "Ac", "codopant": null, "share": 50}, "added_cations_1e14_per_cm2": {"Ac": 7.26}, "method": "Learned potentials made this structure. NEP89 quenched the two films, and PET-MAD relaxed them, and then, with every mass set to 25 u, melted the middle of the stack at 5000 K, held it at 3200 K for 4.5 ps, cooled it to 1400 K in 9 ps and then to 100 K, and relaxed it. r²SCAN at 500 eV (PAW, Γ point, dipole correction) then relaxed it for up to 12 steps, towards 0.12 eV/Å. Atoms tagged 0 stayed where the potentials put them, and those tagged 2 moved as one body. The undoped stacks' and crystalline oxides' values were calculated beforehand in the DFT code, with the same PAW files. A threshold shift is the vacuum step of a blank, which is the same stack with a layer of HfO₂, less this stack's.", "check_against_measurements": "This method missed its check: for six elements, differences between mean shifts were 0.32 V off, where 0.25 was allowed and predicting no change gives 0.44. That supports a large change's direction, and not its size. The other quantities are unchecked. No measured shift was compared for Ac.", "limits": "There is no silicon channel, gate metal or fixed charge, and the layer was put at the interface by hand. The potentials have no explicit long-range electrostatics. PET-MAD's energies favour large dipoles more than r²SCAN's do, so it probably exaggerates differences between layers. The slab's free faces can set its gap. The melt's height is fixed by an assumed volume for each oxide, which the added thickness mostly repeats.", "note": "This is one small glass. Its step scatters from glass to glass by 0.6 to 1.2 V, depending on the layer, so only the mean of many is a prediction. A state's shares are as the DFT code divides it among the atoms, and another division would give other shares.", "zero_of_the_shifts": "The blank only adds HfO₂ to HfO₂, which should shift nothing, yet its vacuum step lies 0.26 ± 0.05 V from that of the stack with no layer, for an unknown cause. So the zero of these shifts is unsure by about that much, and those from the blank were mostly more negative than the measured ones.", "threshold_shift_of_all_cells_V": {"mean": -0.705, "standard_error": 0.076, "cells": 128, "mean_from_the_stack_with_no_layer": -0.44}, "r2SCAN": {"vacuum_step_hafnia_less_silica_eV": -0.493, "slab_gap_eV": 4.175, "highest_filled_state_shares": {"O": 0.89, "Si": 0.0, "Hf": 0.02, "Ac": 0.09}, "lowest_empty_state_shares": {"O": 0.49, "Si": 0.04, "Hf": 0.42, "Ac": 0.05}, "threshold_shift_V": -1.008, "largest_force_left_eV_per_angstrom": 0.107, "dopants": {"Ac": {"effective_coordination_number": 5.95, "oxygen_bond_angstrom": 2.531, "share_of_its_oxygens_on_Si": 0.48, "share_of_its_oxygens_on_Hf": 0.52}}, "Si_O_Si_bridges": 42, "oxygens_on_one_Si": 12, "O_O_bonds": 0}, "structure_from_the_learned_potentials": {"cell_angstrom": [10.5, 10.5, 30.0], "elements": "O Si O O O O Si O O O Si O O O Si O O Si O Si O Si O O O Si O Si Si O Si Si O O O O Si O O O O O Si O O O O O Si Si Si Si O O O O O O O O Si O O Si Si Si O O Si O Si O O Hf O Hf Hf Hf Hf O Hf O Hf Hf O O Hf O Hf O Hf O Hf O O Hf O O O Hf O Hf O O O O O O O O O O Hf O O O O O O O O O O O Hf Hf Hf O Hf O O Hf O O O O Hf O Hf O Hf O O O Ac Ac O Ac O O O O O O O O Ac Ac Ac O Ac O O Ac", "tags": "01010000100110100100010101110100001000111101111011010101101111101001001111221122122112121211222211111221222112212122211112221221111212111222212111111111111111111111", "positions_angstrom": [[2.121, 7.28, 5.281], [6.554, 8.664, 10.006], [10.264, 1.556, 8.016], [6.504, 4.326, 13.543], [2.691, 8.242, 7.77], [8.355, 8.876, 6.835], [4.831, 10.38, 6.164], [0.05, 10.174, 6.055], [7.888, 2.792, 11.86], [6.27, 8.581, 8.403], [0.687, 0.964, 6.792], [2.818, 9.179, 11.435], [1.545, 2.726, 9.916], [10.127, 7.461, 5.652], [1.585, 8.155, 11.329], [0.096, 8.623, 8.068], [5.405, 4.219, 6.43], [5.527, 5.81, 10.212], [1.073, 3.748, 7.62], [0.381, 2.865, 8.775], [3.674, 9.359, 5.586], [9.305, 2.412, 11.126], [3.021, 3.514, 5.757], [8.03, 9.137, 10.585], [0.8, 4.905, 5.297], [5.036, 4.295, 14.285], [5.197, 4.666, 15.868], [7.378, 4.374, 12.164], [0.868, 6.426, 5.864], [6.349, 4.63, 10.938], [1.425, 3.586, 6.045], [3.498, 0.993, 8.387], [4.831, 1.484, 5.69], [4.603, 10.494, 7.757], [5.408, 9.58, 10.661], [6.742, 6.724, 6.673], [9.913, 8.779, 6.605], [4.023, 2.496, 7.989], [3.528, 0.744, 10.001], [2.076, 4.438, 11.967], [8.813, 9.817, 13.105], [8.651, 5.27, 12.382], [6.857, 8.356, 6.917], [4.053, 5.927, 10.918], [2.065, 6.955, 12.438], [9.54, 3.197, 9.706], [6.354, 7.148, 10.543], [1.055, 6.288, 7.483], [3.112, 5.659, 12.181], [9.171, 6.402, 16.431], [1.317, 7.613, 8.373], [9.684, 10.369, 14.473], [0.813, 2.128, 5.642], [0.123, 8.849, 11.514], [2.126, 0.716, 7.534], [4.48, 0.153, 12.748], [2.353, 1.816, 12.348], [6.137, 9.443, 5.921], [9.432, 0.793, 11.023], [1.497, 7.329, 9.944], [4.041, 10.281, 11.231], [0.021, 2.986, 12.062], [4.02, 5.414, 13.525], [5.452, 5.758, 7.044], [9.231, 9.74, 11.522], [3.242, 7.932, 6.252], [4.287, 6.706, 6.437], [10.059, 6.596, 17.818], [4.372, 2.923, 6.446], [5.309, 5.519, 8.65], [1.599, 2.897, 11.534], [8.05, 7.411, 20.156], [4.218, 4.754, 21.153], [7.862, 5.836, 18.874], [2.524, 3.442, 22.698], [4.274, 4.857, 23.184], [5.598, 3.08, 17.168], [9.2, 3.291, 20.639], [4.274, 10.104, 23.198], [6.028, 5.969, 22.904], [5.843, 7.96, 20.584], [9.522, 3.439, 22.702], [0.774, 4.854, 23.184], [2.336, 8.441, 20.499], [5.471, 0.853, 18.501], [2.523, 0.717, 22.902], [9.416, 8.77, 20.611], [4.272, 8.73, 24.669], [0.699, 0.583, 19.187], [7.77, 3.481, 24.657], [3.505, 0.69, 17.923], [0.762, 3.41, 15.172], [9.524, 2.188, 24.286], [2.523, 8.69, 22.714], [4.27, 3.485, 24.655], [0.775, 10.102, 23.198], [1.058, 0.878, 17.226], [4.6, 2.767, 14.132], [9.51, 4.594, 19.1], [0.698, 5.781, 19.424], [6.106, 9.64, 15.152], [7.776, 4.854, 23.188], [0.773, 6.288, 24.715], [4.554, 9.843, 21.031], [4.274, 1.046, 24.714], [6.021, 3.444, 22.7], [6.021, 8.692, 22.714], [2.236, 4.664, 18.91], [7.052, 4.027, 18.318], [0.774, 1.044, 24.716], [0.776, 3.483, 24.655], [9.156, 9.699, 15.847], [2.524, 7.435, 24.293], [3.962, 7.337, 20.56], [7.779, 6.288, 24.718], [9.524, 0.711, 22.906], [6.026, 0.717, 22.904], [0.768, 4.325, 21.002], [3.788, 2.25, 16.747], [9.819, 1.966, 19.29], [9.796, 9.56, 18.799], [9.525, 5.967, 22.9], [9.522, 8.688, 22.713], [4.274, 6.29, 24.713], [5.933, 3.914, 20.432], [7.772, 10.102, 23.2], [6.024, 2.192, 24.285], [4.601, 3.706, 18.845], [2.847, 3.438, 20.445], [2.377, 1.749, 19.446], [3.318, 10.13, 16.184], [2.525, 2.193, 24.284], [7.36, 2.271, 20.536], [2.522, 5.969, 22.899], [8.992, 4.875, 15.925], [4.632, 2.225, 20.871], [5.912, 0.788, 20.528], [7.774, 1.043, 24.719], [9.525, 7.435, 24.293], [0.774, 8.73, 24.669], [6.026, 7.438, 24.295], [0.502, 7.37, 20.732], [7.769, 8.729, 24.671], [7.6, 9.906, 20.986], [6.596, 1.162, 13.936], [1.062, 8.666, 16.759], [7.809, 4.755, 21.027], [4.133, 8.617, 14.531], [2.001, 7.252, 18.766], [9.164, 1.419, 14.526], [5.716, 8.507, 18.718], [3.067, 7.311, 16.065], [0.73, 9.994, 21.035], [6.956, 1.876, 16.262], [7.724, 6.925, 17.061], [6.01, 5.998, 19.673], [2.321, 1.669, 14.744], [4.033, 6.222, 18.058], [7.223, 9.607, 17.239], [10.035, 7.115, 15.275], [10.497, 5.164, 13.836], [0.783, 10.129, 14.406], [2.39, 9.714, 18.909], [9.525, 2.648, 16.688]]}, "structure_after_r2SCAN": {"cell_angstrom": [10.5, 10.5, 30.0], "elements": "O Si O O O O Si O O O Si O O O Si O O Si O Si O Si O O O Si O Si Si O Si Si O O O O Si O O O O O Si O O O O O Si Si Si Si O O O O O O O O Si O O Si Si Si O O Si O Si O O Hf O Hf Hf Hf Hf O Hf O Hf Hf O O Hf O Hf O Hf O Hf O O Hf O O O Hf O Hf O O O O O O O O O O Hf O O O O O O O O O O O Hf Hf Hf O Hf O O Hf O O O O Hf O Hf O Hf O O O Ac Ac O Ac O O O O O O O O Ac Ac Ac O Ac O O Ac", "tags": "01010000100110100100010101110100001000111101111011010101101111101001001111221122122112121211222211111221222112212122211112221221111212111222212111111111111111111111", "positions_angstrom": [[2.121, 7.28, 5.281], [6.494, 8.666, 10.005], [10.264, 1.556, 8.016], [6.359, 4.196, 13.505], [2.691, 8.242, 7.77], [8.355, 8.876, 6.835], [4.831, 10.38, 6.164], [0.05, 10.174, 6.055], [7.774, 2.804, 11.721], [6.27, 8.581, 8.403], [0.687, 0.964, 6.792], [2.721, 9.17, 11.315], [1.536, 2.749, 9.892], [10.127, 7.461, 5.652], [1.471, 8.174, 11.286], [0.096, 8.623, 8.068], [5.405, 4.219, 6.43], [5.413, 5.844, 10.218], [1.073, 3.748, 7.62], [0.381, 2.865, 8.775], [3.674, 9.359, 5.586], [9.23, 2.456, 11.065], [3.021, 3.514, 5.757], [7.978, 9.163, 10.472], [0.8, 4.905, 5.297], [4.851, 4.291, 14.194], [4.918, 4.682, 15.768], [7.22, 4.343, 12.118], [0.868, 6.426, 5.864], [6.12, 4.613, 10.954], [1.425, 3.586, 6.045], [3.498, 0.993, 8.387], [4.831, 1.484, 5.69], [4.603, 10.494, 7.757], [5.33, 9.59, 10.603], [6.742, 6.724, 6.673], [9.913, 8.779, 6.605], [4.023, 2.496, 7.989], [3.478, 0.765, 9.974], [2.002, 4.47, 11.91], [8.593, 9.86, 12.957], [8.442, 5.312, 12.264], [6.857, 8.356, 6.917], [3.902, 6.034, 10.81], [1.948, 6.996, 12.398], [9.518, 3.237, 9.641], [6.27, 7.163, 10.562], [1.055, 6.288, 7.483], [3.005, 5.71, 12.101], [8.675, 6.568, 16.177], [1.317, 7.613, 8.373], [9.405, 10.489, 14.312], [0.813, 2.128, 5.642], [0.025, 8.89, 11.439], [2.126, 0.716, 7.534], [4.332, 0.137, 12.677], [2.23, 1.794, 12.272], [6.137, 9.443, 5.921], [9.394, 0.836, 10.921], [1.411, 7.301, 9.93], [3.949, 10.264, 11.174], [-0.07, 3.048, 12.003], [3.968, 5.488, 13.395], [5.452, 5.758, 7.044], [9.139, 9.798, 11.432], [3.242, 7.932, 6.252], [4.287, 6.706, 6.437], [9.518, 6.777, 17.597], [4.372, 2.923, 6.446], [5.309, 5.519, 8.65], [1.515, 2.931, 11.51], [7.492, 7.593, 19.83], [3.636, 4.926, 20.904], [7.309, 5.984, 18.582], [1.937, 3.608, 22.452], [3.688, 5.022, 22.938], [5.189, 3.049, 17.064], [8.633, 3.465, 20.39], [3.687, 10.269, 22.951], [5.442, 6.134, 22.657], [5.292, 8.133, 20.301], [8.936, 3.604, 22.456], [0.187, 5.02, 22.938], [1.788, 8.55, 20.274], [5.048, 1.099, 18.319], [1.937, 0.882, 22.655], [8.873, 8.908, 20.364], [3.686, 8.896, 24.423], [0.197, 0.729, 18.973], [7.183, 3.647, 24.41], [3.07, 0.727, 17.798], [0.48, 3.599, 15.07], [8.938, 2.354, 24.04], [1.937, 8.856, 22.468], [3.684, 3.65, 24.408], [0.188, 10.268, 22.951], [0.593, 1.01, 17.038], [4.312, 2.802, 14.037], [8.952, 4.756, 18.858], [0.134, 5.932, 19.179], [5.767, 9.745, 15.061], [7.189, 5.02, 22.941], [0.187, 6.454, 24.468], [3.969, 10.056, 20.8], [3.688, 1.211, 24.468], [5.434, 3.61, 22.454], [5.435, 8.857, 22.468], [1.616, 4.743, 18.635], [6.524, 4.112, 18.219], [0.188, 1.21, 24.469], [0.19, 3.648, 24.408], [8.807, 9.896, 15.687], [1.938, 7.601, 24.047], [3.427, 7.504, 20.378], [7.193, 6.454, 24.471], [8.937, 0.877, 22.66], [5.44, 0.882, 22.657], [0.192, 4.506, 20.779], [3.347, 2.296, 16.64], [9.331, 2.13, 19.097], [9.263, 9.724, 18.585], [8.939, 6.132, 22.653], [8.936, 8.854, 22.466], [3.687, 6.455, 24.467], [5.376, 4.092, 20.203], [7.186, 10.268, 22.953], [5.438, 2.358, 24.038], [4.049, 3.86, 18.627], [2.299, 3.586, 20.177], [1.889, 1.847, 19.278], [2.903, 10.174, 16.103], [1.938, 2.358, 24.037], [6.825, 2.43, 20.378], [1.936, 6.134, 22.652], [8.598, 5.03, 15.699], [4.1, 2.399, 20.641], [5.382, 0.962, 20.344], [7.188, 1.209, 24.473], [8.939, 7.6, 24.047], [0.188, 8.895, 24.423], [5.439, 7.603, 24.049], [-0.078, 7.506, 20.514], [7.183, 8.894, 24.424], [7.04, 10.05, 20.764], [6.334, 1.215, 13.808], [0.614, 8.792, 16.534], [7.246, 4.946, 20.8], [3.807, 8.694, 14.413], [1.479, 7.358, 18.57], [8.946, 1.548, 14.28], [5.123, 8.811, 18.516], [2.525, 7.326, 15.784], [0.162, 10.143, 20.819], [6.645, 1.945, 16.164], [7.196, 7.037, 16.776], [5.454, 6.183, 19.379], [1.946, 1.75, 14.674], [3.462, 6.236, 17.784], [6.883, 9.812, 17.142], [9.552, 7.309, 15.053], [10.308, 5.359, 13.742], [0.487, 10.162, 14.244], [1.837, 9.828, 18.725], [9.14, 2.807, 16.48]]}, "run_times": ["melt and quench of 2 cells with the learned potential PET-MAD, 64 runs (164 atoms): 2,915 to 5,634 s each on 4 vCPUs (AMD EPYC, Intel Xeon).", "r²SCAN relaxation, 128 runs (164 atoms): 361 to 2,056 s each on 16 vCPUs (AMD EPYC, Intel Xeon).", "HSE06 single point, 4 runs (164 atoms): 862 to 1,192 s each on 16 vCPUs (AMD EPYC)."]}